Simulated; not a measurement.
{"formula": "AgPb5Br12", "space_group": "C2/m", "property": "orbital make-up of the electronic states", "method": {"name": "r²SCAN+rVV10, with Löwdin's projections of the states", "program": "our DFT code", "known_error": "In our tests on 61 crystals, our DFT code and VASP agreed within 0.05 eV on a centre and 1 point on a share nine times in ten, but another choice of orbitals often changes a share by 10 to 60% of itself, and typically moves a centre by 0.1 eV, or by 0.3 for an early metal's d and 0.7 for a metal's p."}, "notes": ["Our DFT code projects the states on free atoms' orbitals, made orthogonal by Löwdin's method, and our own script averages over energy, so counts and shares are approximate.", "A shell's centre is the mean energy of the middle 80% of its filled states, over all its element's atoms, and its marks are the means around their 10% and 90% points. Its count includes its share of the bonds, so a formally empty shell has one too.", "Energies are from the valence-band top, and states are counted down to −12 eV, or −17 for Pb 6s, Pb 6p and Br 4p. A shell may have gaps between its marks, so its centre is a mean and needn't be a level. Weight in a distant band can pull a mark far out, and the centre too.", "The shares of the highest filled and the lowest empty state are means over any states that are degenerate with them. Those within 0.3 eV can differ, since a flatter band nearby can outweigh that state.", "The rest of the states lies in shells that aren't named, such as most elements' outer s, or in no orbital, as between the atoms. Most metals' empty p shells aren't projected on, so their neighbours' counts and shares take in part of that weight.", "These states are calculated without spin–orbit coupling, which would split Br 4p and Pb 6p.", "The remaining notes are on the crystal's structure and ground state.", "Without a U, the gap in r²SCAN+rVV10 of a compound with moments on an open d shell can be several times too narrow.", "r²SCAN+rVV10 can choose the wrong magnetic order, or give one to a crystal that really has none."], "caution": "The crystal's structure or ground state is in some doubt; see the notes after the results.", "values": {"filled_shells": {"Ag 4d": {"electrons_per_atom": 9.6, "centre_eV": -3.16, "lower_mark_eV": -4.1, "upper_mark_eV": -1.3}, "Pb 6s": {"electrons_per_atom": 2.0, "centre_eV": -6.45, "lower_mark_eV": -7.6, "upper_mark_eV": -0.5}, "Pb 6p": {"electrons_per_atom": 1.4, "centre_eV": null, "lower_mark_eV": null, "upper_mark_eV": -1.7}, "Br 4p": {"electrons_per_atom": 5.4, "centre_eV": -1.74, "lower_mark_eV": -3.4, "upper_mark_eV": -0.4}}, "shares_within_0.3_eV_of_the_valence_band_top_percent": {"Br 4p": 80, "Pb 6s": 11, "Ag 4d": 7, "Pb 6p": 1, "the rest": 1}, "shares_within_0.3_eV_of_the_conduction_band_bottom_percent": {"Br 4p": 68, "Ag 4d": 28, "Pb 6p": 2, "the rest": 2}, "shares_of_the_highest_filled_state_percent": {"Br 4p": 80, "Pb 6s": 15, "Ag 4d": 3, "the rest": 1}, "shares_of_the_lowest_empty_state_percent": {"Br 4p": 67, "Ag 4d": 28, "Pb 6p": 3, "the rest": 2}}, "structure": {"cell": {"a": 7.582, "b": 12.984, "c": 12.769, "beta": 103.51}, "sites": [["Ag", "2a", 0, 0, 0], ["Pb", "2d", 0, 0.5, 0.5], ["Pb", "4g", 0, 0.3398, 0], ["Pb", "4h", 0, 0.1667, 0.5], ["Br", "4i", 0.1158, 0, 0.3654], ["Br", "4i", 0.2902, 0, 0.8637], ["Br", "8j", 0.1957, 0.1437, 0.121], ["Br", "8j", 0.1136, 0.3324, 0.3618]], "relaxed_in": "r²SCAN+rVV10", "starting_structure": "a calculated one from the Alexandria database"}, "ground_state": {"method": "r²SCAN+rVV10", "program": "our DFT code", "energy_above_hull_meV_per_atom": 51, "magnetic_order": "antiferromagnetic", "kind_of_order_is_decided_in_this_method": false}, "notes_on_the_results": {"notes": ["Part of Pb 6p lies far down, among the s bands, which pull its lower mark down to −14.0 eV, and can pull its centre too, which comes out at −3.73 eV, so neither is given as a value.", "The remaining notes are on the crystal's structure and ground state.", "The crystal's relaxation moved far from the starting structure.", "The magnetic order is undecided, since the lowest states are too close to rank with confidence. The spins lie 7.5 Å or more apart and hardly couple, so they would be paramagnetic at all but the lowest temperatures.", "The ground state's band edges weren't searched for again with spin–orbit coupling, so its gap with that may be too wide."]}, "run_times": {"this_property": ["Our DFT code, r²SCAN+rVV10 single point with density of states (36 atoms, 75 k-points, 243-point k-mesh for the density of states, spin-polarised): 2.3 min on 16 vCPUs (AMD EPYC)."]}}